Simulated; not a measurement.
{"formula": "La2NiPt3Al4", "space_group": "P-4m2", "property": "electric field gradients and quadrupole couplings", "method": {"name": "r²SCAN", "program": "our DFT code", "known_error": "In our tests on 74 crystals, 83 quadrupole couplings of various elements lay typically 10% from the measured ones, and within 25% four times in five, though small ones can be far off."}, "notes": ["The gradients are for atoms at rest. Vzz is the tensor's principal value of largest size. A coupling is the size of eQVzz/h, for the isotope's tabulated quadrupole moment Q (Stone, IAEA, INDC(NDS)-0833, 2021). A site's number counts its element's sites in the structure's order. The gradients are calculated with harder PAW data than usual, which can change the gradients at elements other than Pt by about a tenth.", "Spin–orbit coupling is left out, which can move the gradients at and beside Pt. In our tests it moved some heavy elements' by next to nothing, and Bi's in Bi₂Se₃ by over half.", "The gradient at Ni is less sure than the known error says. In our repeats of gradients over 0.3 × 10²¹ V/m² that passed our other checks, our DFT code's and VASP's sizes differed by over a quarter at 17 of 48 sites of Ni and 12 of 44 of Ir, against 4% of all others.", "At La, Ni, Al1, Al2 and Al3, a coarser mesh of k-points may change the gradient by up to a quarter, or by 0.04 × 10²¹ V/m² where it is small."], "caution": "Some of these results are doubtful; see the notes after them.", "values": {"sites": {"La": {"Vzz_1e21_V_per_m2": 6.25, "asymmetry": 0.15, "isotope": "139La", "quadrupole_coupling_size_MHz": 31.1, "highest_NQR_line_MHz": 6.65}, "Ni": {"Vzz_1e21_V_per_m2": 2.14, "asymmetry": 0.0, "isotope": "61Ni", "quadrupole_coupling_size_MHz": 8.39, "highest_NQR_line_MHz": 4.2}, "Al1": {"Vzz_1e21_V_per_m2": -0.14, "asymmetry": 0.0, "isotope": "27Al", "quadrupole_coupling_size_MHz": 0.512, "highest_NQR_line_MHz": 0.154}, "Al2": {"Vzz_1e21_V_per_m2": -0.16, "asymmetry": 0.0, "isotope": "27Al", "quadrupole_coupling_size_MHz": 0.567, "highest_NQR_line_MHz": 0.17}, "Al3": {"Vzz_1e21_V_per_m2": 0.95, "asymmetry": 0.53, "isotope": "27Al", "quadrupole_coupling_size_MHz": 3.36, "highest_NQR_line_MHz": 0.96}}}, "structure": {"cell": {"a": 4.345, "c": 10.127}, "sites": [["La", "2g", 0, 0.5, 0.2444], ["Ni", "1a", 0, 0, 0], ["Pt", "1b", 0.5, 0.5, 0], ["Pt", "2g", 0, 0.5, 0.6334], ["Al", "1c", 0.5, 0.5, 0.5], ["Al", "1d", 0, 0, 0.5], ["Al", "2g", 0, 0.5, 0.8824]], "relaxed_in": "r²SCAN", "starting_structure": "a calculated one from the Alexandria database"}, "ground_state": {"method": "r²SCAN", "program": "our DFT code", "energy_above_hull_meV_per_atom": 45, "magnetic_order": "none"}, "notes_on_the_results": {"notes": ["At Pt2, a coarser mesh of k-points changes the gradient by 22%.", "By Löwdin's projections, Pt1's d orbitals hold 9.05 electrons, and dxy + dx²−y² − (dxz + dyz)/2 − dz² is −0.06, with z along the axis of Vzz; Pt2's d orbitals hold 9.03 electrons, and dxy + dx²−y² − (dxz + dyz)/2 − dz² is −0.01, with z along the axis of Vzz. These counts move charge from anions to cations, so they compare only between sites with like neighbours, and to about 0.03 electron. A positive imbalance makes Vzz more positive, but uneven p orbitals, which aren't counted, often outweigh it.", "The gradient at Pt1 and Pt2 is what is left of large parts that cancel. In our repeats of gradients over 0.3 × 10²¹ V/m² that passed our other checks, our DFT code's and VASP's sizes differed by over a quarter at 3 of 36 sites of Pd and 12 of 55 of Pt."]}, "run_times": {"this_property": ["Our DFT code, r²SCAN single point with electric field gradients (10 atoms, 2,048 k-points, 800 eV cutoff): 97 s on 16 vCPUs (AMD EPYC).", "Our DFT code, r²SCAN single point with electric field gradients (10 atoms, 968 k-points, 800 eV cutoff): 2.2 min on 4 vCPUs (AMD EPYC).", "Our DFT code, r²SCAN single point (10 atoms, 486 k-points): 34 s on 4 vCPUs (AMD EPYC).", "Together these used 37 vCPU-minutes."]}}